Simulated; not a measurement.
{"formula": "Sc2FeIr5B2", "space_group": "P4/mbm", "property": "plasma frequency and Fermi velocity", "method": {"name": "r²SCAN", "program": "The DFT code and BoltzTraP2 26.3.1", "known_error": "In our tests on 28 metals, its plasma frequencies missed the measured ones by 13% in the median and were mostly too high, most of all in the magnets Fe and FeSn, at 1.7 and 2.6 times the measured."}, "notes": ["BoltzTraP2 interpolated the bands from 540 irreducible k-points. The sums over the Fermi surface are at 300 K, without spin–orbit coupling. The plasma frequency is Drude's, unscreened. All electrons are taken to have one mean free path λ, which isn't calculated. Correlations that make electrons heavier are left out.", "These are the figures of the magnetic order that is given, and can change much with that order.", "The remaining notes are on the crystal's structure and ground state.", "r²SCAN can give a metal moments that are too large, or that the real one lacks, and can choose the wrong order."], "values": {"plasma_frequency_eV": 2.31, "rms_fermi_velocity_1e5_m_per_s": 3.38, "resistivity_times_mean_free_path_1e-16_ohm_m2": 33.2, "lowest_plasma_frequency_eV": 1.94, "highest_plasma_frequency_eV": 2.92, "resistivity_times_mean_free_path_along_best_axis_1e-16_ohm_m2": 19.6, "resistivity_times_mean_free_path_along_worst_axis_1e-16_ohm_m2": 50.9, "spin_polarisation_of_current_percent": 36}, "structure": {"cell": {"a": 9.356, "c": 3.035}, "sites": [["Sc", "4g", 0.1765, 0.6765, 0], ["Fe", "2a", 0, 0, 0], ["Ir", "2c", 0, 0.5, 0.5], ["Ir", "8j", 0.0696, 0.2158, 0.5], ["B", "4g", 0.375, 0.875, 0]], "relaxed_in": "r²SCAN", "starting_structure": "a measured one from the Crystallography Open Database"}, "ground_state": {"method": "r²SCAN", "program": "dft", "energy_above_hull_meV_per_atom": 0, "magnetic_order": "ferromagnetic"}, "notes_on_the_results": {"notes": ["The plasma frequency is 1.94 eV in the ab plane and 2.92 along c, with a root mean square of 2.31.", "The resistivity times λ is 50.9 × 10⁻¹⁶ Ω m² in the ab plane and 19.6 along c, with a harmonic mean of 33.2.", "The mean plasma frequency is 1.91 eV for the majority spin and 1.31 eV for the minority spin, which add in squares. In these sums the two spins have 0.15 and 0.09 states per eV and atom, with root-mean-square velocities of 3.52 and 3.14 × 10⁵ m/s. With one relaxation time, the current's spin polarisation is 36%, in favour of the majority spin."]}, "run_times": {"this_property": ["r²SCAN single point with band energies, 8 runs (20 atoms, 320 k-points, spin-polarised): from 20 s (bands at 45 k-points) to 74 s (bands at 320 k-points) on 16 vCPUs (AMD EPYC), summing to 7.0 min.", "BoltzTraP2, band interpolation and Boltzmann transport, 4 runs (20 atoms): from 4 s (16 bands, 45 irreducible k-points) to 6 s (17 bands, 540 irreducible k-points) on 4 vCPUs (Intel Xeon), summing to 19 s.", "Together these used 1.9 vCPU-hours."]}}